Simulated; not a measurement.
{"formula": "LiCuPtO4", "space_group": "Imma", "property": "relaxed structure and formation energy", "method": {"name": "r²SCAN", "program": "our DFT code", "known_error": "On oxides and halides in our tests, it missed measured formation enthalpies by 0.07 eV per atom and volumes by 1% on average. Its competing phases and elements may have used any of our builds. Put on one zero, their energies agreed within 0.13 meV per atom in nine of ten, but about one magnetic run in fifty ended in another state."}, "notes": ["A learned potential took the relaxation's first steps, and DFT finished it. No distortion of lower symmetry was looked for, except any that an order of spins or orbitals brings, so the crystal may be unstable against one.", "The values with spin–orbit coupling rest on a further run, with no atom moved and the spins started along c. All the others leave it out. In our tests on six compounds, our DFT code and VASP differed by 0.01 eV per atom on average in the coupling's effect on the formation energy.", "The hull is built from a list of measured and predicted phases of these elements, in the same method. Most of those were relaxed by a learned potential and then loosely by DFT, which in a few left the potential's cell as it was.", "In our tests the cohesive energies of 22 transition metals missed by 0.4 eV per atom on average, and a compound carries its elements' errors in proportion.", "A label such as O1 counts that element's sites, in the structure's order.", "The formation energy is relative to bcc Li, fcc Cu, fcc Pt and O₂ molecules.", "r²SCAN binds monovalent Cu in oxides too weakly against divalent Cu and the metal, by about 0.1 eV for each Cu atom in our test against measurement. So it makes Cu₂O unstable against CuO and Cu, though the real one is stable.", "Its gap is called direct or indirect in the zone of the magnetic cell, which is twice as large as the crystal's primitive cell and folds its bands.", "r²SCAN can choose the wrong magnetic order, or give one to a crystal that really has none."], "caution": "Some of these results are doubtful; see the notes after them.", "values": {"formation_energy_eV_per_atom": -1.037, "energy_above_hull_meV_per_atom": 0, "cohesive_energy_eV_per_atom": 4.25, "band_gap_eV": 0.56, "gap_is_direct": false, "least_direct_gap_eV": 0.61, "density_g_per_cm3": 7.33, "volume_Å3_per_atom": 10.67, "magnetic_order": "antiferromagnetic", "kind_of_order_is_decided_in_this_method": true, "net_moment_μB_per_formula_unit": 0.0, "formation_energy_with_spin_orbit_eV_per_atom": -1.049, "band_gap_with_spin_orbit_eV": 0.55, "dimensions_of_bonding": 3, "is_polar": false, "nearest_neighbours_Å": {"Cu–O": 1.99, "Li–O": 2.0, "Pt–O": 2.01}, "neighbours": {"Li": "4 O (2 at 2.00 and 2 at 2.02 Å) [LiO₄ tetrahedron, angles 105 to 115°]", "Cu": "6 O (4 at 1.99 and 2 at 2.00 Å) [CuO₆ octahedron, angles 84 to 96°]", "Pt": "6 O (2 at 2.01 and 4 at 2.02 Å) [PtO₆ octahedron, angles 82 to 98°]", "O1": "2 Cu at 1.99 Å, 1 Li at 2.00 Å and 1 Pt at 2.01 Å", "O2": "1 Cu at 2.00 Å, 2 Pt at 2.02 Å and 1 Li at 2.02 Å"}, "shortest_distances_of_other_pairs_Å": {"Cu–Cu": 2.91, "Cu–Pt": 2.98, "Pt–Pt": 3.05, "Li–Pt": 3.44, "Li–Li": 3.51, "Li–Cu": 3.52}, "lowest_mixture_of_other_formulas": [{"formula": "Li3Pt3O8", "space_group": "R-3m", "share_of_atoms": 0.667, "formation_energy_eV_per_atom": -1.174, "structure_is_from": "Alexandria"}, {"formula": "Cu3O4", "space_group": "P2_1/c", "share_of_atoms": 0.333, "formation_energy_eV_per_atom": -0.668, "structure_is_by_analogy": true}], "energy_above_that_mixture_meV_per_atom": -31}, "structure": {"cell": {"a": 5.828, "b": 6.092, "c": 8.415}, "sites": [["Li", "4e", 0, 0.25, 0.6339], ["Cu", "4c", 0.25, 0.25, 0.25], ["Pt", "4a", 0, 0, 0], ["O", "8h", 0, 0.0276, 0.2383], ["O", "8i", 0.2262, 0.25, 1.0128]], "relaxed_in": "r²SCAN", "before_relaxation": {"source": "a calculated one from the Alexandria database", "space_group": "Imma", "cell": {"a": 5.693, "b": 6.179, "c": 9.087}, "sites": [["Li", "4e", 0, 0.25, 0.6559], ["Cu", "4c", 0.25, 0.25, 0.25], ["Pt", "4a", 0, 0, 0], ["O", "8h", 0, 0.0441, 0.2202], ["O", "8i", 0.2273, 0.25, 0.9777]]}}, "notes_on_the_results": {"notes": ["Through its 4 O, Li shares corners with 6 Cu and 6 Pt. Through its 6 O, Cu shares edges with 2 Cu and 4 Pt, and corners with 6 Li. Through its 6 O, Pt shares edges with 4 Cu and 2 Pt, and corners with 6 Li.", "Another structure of this formula, one from Alexandria in space group Imma too, with much the same sites but 2% larger in volume, lies 30 meV per atom above the crystal.", "Against the structure on which the magnetic orders were first compared, the lowest one's relaxation strains the crystal by up to 2.7% and shifts atoms by up to 0.16 Å.", "Without a U, the gap in r²SCAN of a compound with moments on an open d shell can be several times too narrow."]}, "run_times": {"relaxation_and_ground_state": ["The learned potential PET-MAD, first guess at the structure, which DFT may not use (14 atoms): 8 s on 4 vCPUs (AMD EPYC).", "Our DFT code, r²SCAN single point, 8 runs (14 atoms): from 9 s (192 k-points, light settings) to 33 s (6×6×6 k-mesh, spin-polarised, light settings) on 4 vCPUs (Intel Xeon), summing to 2.6 min.", "Our DFT code, r²SCAN single point, 23 runs (spin-polarised): from 8 s (14 atoms, 192 k-points, light settings) to 1.9 min (56 atoms, 48 k-points, light settings) on 16 vCPUs (Intel Xeon), summing to 15 min.", "Our DFT code, r²SCAN relaxation, 4 runs (spin-polarised): from 22 s (14 atoms, 288 k-points, 6 steps) to 49 s (28 atoms, 147 k-points, 7 steps) on 16 vCPUs (Intel Xeon), summing to 2.4 min.", "Our DFT code, r²SCAN relaxation (28 atoms, 147 k-points, spin-polarised, 14 steps): 9.6 min on 16 vCPUs (Intel Xeon).", "Our DFT code, r²SCAN single point with band energies, 3 runs (28 atoms, spin-polarised): from 19 s (36 k-points, bands at 12 k-points) to 63 s (288 k-points, bands at 107 k-points) on 16 vCPUs (Intel Xeon), summing to 2.0 min.", "Our DFT code, r²SCAN+SOC single point with band energies (28 atoms, 36 k-points, bands at 12 k-points): 46 s on 16 vCPUs (Intel Xeon).", "Together these used 8.1 vCPU-hours."]}}